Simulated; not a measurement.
{"step": "TiCl4* → TiCl3* + Cl*", "covered_by": "Cl*, 12 in the cell, or 8.8 a nm²", "face": "γ-TiAl(110)", "about": "Part of a network of reactions for the thermal atomic layer deposition of TiAl on itself. The slab was cut from the crystal at rev-vdW-DF2's lattice (a = 2.808, c = 4.064 Å), and is 8.4 Å thick, with its lowest 57% of atoms held and Al outermost. Its indices are those of the usual four-atom cell, whose a is √2 times that one. In rev-vdW-DF2 it had the lowest surface energy, by only 1 to 3%, of 8 endings of 5 low-index faces that aren't polar, each in its smallest cell, at chemical potentials midway between those of the film's equilibria with its two neighbouring solids. In rev-vdW-DF2's tests of this slab with Cl, CO and an adatom, a finer k-mesh than the energies' moved an energy of adsorption by up to 0.02 eV (1.3%), a wider cell (where the site was the same) by 0.02 eV (1.4%), and more held layers by 0.09 eV (6.0%), where the percentages are of those energies' mean size. The film is taken to be this form of the crystal, though it may grow in another, or be amorphous. The clean slab has no moment in rev-vdW-DF2, but r²SCAN+rVV10 has a magnetic state that is 5 meV an atom lower, which isn't used.", "method": "Plane-wave PAW DFT in our DFT code. rev-vdW-DF2 made the structures and vibrations, from starts that learned potentials proposed, and r²SCAN+rVV10, optB88-vdW and RPBE are single points on those structures. optB88-vdW is close kin to rev-vdW-DF2, so their agreement shows little. RPBE has no dispersion, so it binds large fragments too weakly, to the slab and to each other. A star marks what is adsorbed. Energies are electronic, with no zero-point energy unless they say so. PET-MAD ran with D3 dispersion. The slab is Al48Ti36, with its lowest 48 atoms held, in a cell of 1.37 nm² by 25 Å, with a dipole correction. Its k-mesh is 2×2 shifted for structures and 3×3 for energies, which are extrapolated from a Gaussian smearing of 0.2 eV. Each energy had a search for lower electronic states. rev-vdW-DF2's also tested for a magnet, and the other methods have spin only where it found one. In a bond or a structure the slab's atoms are marked (s) and the layer's (l), and z is from the slab's highest atom under the layer alone. Atoms count as bonded within 1.22 times the sum of their covalent radii plus 0.1 Å, and hollows of different stacking aren't told apart. Wavenumbers are with the slab held still, so by the reduced mass the stretch of a bond to one of its atoms is too low, by up to about half where that atom is much the lighter. The layer is held still too, so the stretch of a heavy atom's bond to one of its light atoms can be several times too low. The layer's copies are spectators, and whatever the equation names is added to them. Every structure has that same count, which stay whole on the slab but are arranged anew, and its energy is taken against the layer alone, as its own search arranged it, which needn't be the lowest way. What is added can squeeze the spectators into the rest of a small cell, which can cost more than on a wide face at this coverage. Only a metal atom that is added, bare or in a complex, may bond to spectators, and not if one of its ligands is their like. Any other bond to one counts as another species, and so as another step. Whether such a layer would form, or last at a process's temperature, isn't tested here. Each reactant and product is at its lowest found, in a cell of its own with the whole layer. But TiCl4* was sought by landing the free molecule, so a lower form may lie behind a barrier. A path may pass through such a form, and the values still count from the given one.", "the_layer_alone_in_rev-vdW-DF2": {"copies_by_their_bonds": {"Cl to 2 Al": 4, "Cl to 1 Al": 4, "Cl to 1 Al and 2 Ti": 2, "Cl to 2 Al and 2 Ti": 2}, "it_rebuilds_the_face": "It moves atoms of the slab by up to about 1.4 Å."}, "search": "The learned potential PET-MAD began 36 scans and 80 guesses with the bonds half made, tried tops in 96 further arrangements of the spectators, and refined the lowest. DFT tried 3 of its lowest paths, and a lower one may exist. Moves between sites, of the spectators too, are taken to be faster than the step.", "known_errors": ["Against 15 barriers of small molecules on Ru, Rh, Ir and NiAl, derived from measurements (three are those of functionals that match molecular beams, one of them RPBE), the mean absolute error was 0.41 eV (46% of the mean size) in rev-vdW-DF2, 0.50 (55%) in r²SCAN+rVV10, 0.35 (39%) in optB88-vdW and 0.16 (18%) in RPBE. On average rev-vdW-DF2 put the 7 from the gas 0.56 eV (77%) too low, the 5 splittings on the surface 0.29 eV (31%) too low and the 3 recombinations 0.28 eV (22%) too high. In rev-vdW-DF2, 29 differences between them of over 0.2 eV (0.87 on average) were 58% off, and 86% had the right sign. So rev-vdW-DF2 missed our pass mark (0.2 eV and 25%, with differences under 50% off and 85% right in sign). RPBE met it. Trends between faces are barely tested. No measured case had a halogen, a precursor or a large ligand, or was on Mo or a silicide.", "In all 26 whole reactions that were checked against tabulated enthalpies (of metal halides, carbonyls and RuO₄), all four methods put the way from the gaseous precursor to the film too far uphill, by a mean 1.6 to 1.9 eV a molecule (47% to 57% of the mean size). Their spread doesn't show this error, and how it's shared among the steps is unknown.", "That check is of clean faces. Among spectators only two values were checked, water's binding among O on Ru and CO's barrier to burning among O on Rh (with 0.44 of a layer, against the measured 0.5), and the mean absolute error was 0.18 eV (20% of the mean size) in rev-vdW-DF2, 0.33 (37%) in r²SCAN+rVV10, 0.18 (21%) in optB88-vdW and 0.27 (30%) in RPBE. These are too few for a pass.", "A lower arrangement may exist. A fragment that is no step's reactant has seldom had such a start.", "Of 161 random states and tops on covered faces, a search twice as long from another seed found one lower by over 0.1 eV for 29 (18%), by 1.12 eV at most, and only a higher one for 25. It found one for 1 of the 2 that had none.", "In 14 random cases with no spin in the narrower cells, VASP's r²SCAN+rVV10 gave the saddles' heights over their two ends within 0.008 eV of this program's on average (1.0% of their mean size), and 0.04 eV at worst."], "outcome": "On the lowest proposed path DFT couldn't converge this step's saddle, so the barrier is only an estimate, which may be too high or too low. The top is no stationary point: DFT relaxed it with its reacting coordinates held where PET-MAD's path was highest, and with springs on any other bond within the adsorbate that was about to part. ", "top_above_the_reactants_eV": {"clean": {"rev-vdW-DF2": 0.58, "r²SCAN+rVV10": 0.66, "optB88-vdW": 0.57, "RPBE": 0.47}}, "top_above_the_free_molecule_eV": {"clean": {"rev-vdW-DF2": -1.87, "r²SCAN+rVV10": -1.97, "optB88-vdW": -1.93, "RPBE": -0.81}}, "in_rev-vdW-DF2": {"apart": {"TiCl4*": "Cl to 1 Al (×2)"}, "at_the_top": {"bonds_to_the_slab_Å": {"Ti1–Al(s)": [2.82, 2.83, 2.84], "Ti1–Ti(s)": [3.04], "Cl2–Al(s)": [2.41], "Cl3–Al(s)": [2.36], "Cl5–Al(s)": [2.36, 2.45]}, "own_bonds_Å": {"Ti1–Cl2": 2.39, "Ti1–Cl3": 2.39, "Ti1–Cl4": 2.23}, "bader_charge_e": -1.41, "bader_charges_e": {"Ti1": 1.4, "Cl2": -0.73, "Cl3": -0.71, "Cl4": -0.55, "Cl5": -0.82}, "work_function_eV": {"the_layer_alone": 5.56, "with_it": 5.16}, "moment_of_the_cell_μB": 0.33, "wavenumbers_cm-1": "64 71 86 88 102 126 135 144 158 162 184 238 297 304 404", "to_the_nearest_spectators_Å": ["Cl5–Cl(l) 3.24", "Cl5–Cl(l) 3.26", "Cl4–Cl(l) 3.27"]}}, "notes": ["TiCl4* is bound differently on the clean face (Ti to 4 Al and 1 Ti; Cl to 1 Al (×4)), so the two faces' values are of unlike states.", "In RPBE the reactant lies above the free molecule at this structure, so barriers and rates from that state mean little there."], "doubts": ["Some of these results are doubtful; see the notes after them."], "notes_on_the_results": {"doubts": ["TiCl4*, with the layer, moves an atom of the slab by about 1.93 Å, so it doesn't simply lie on the face as that was cut.", "TiCl4* has a moment, but r²SCAN+rVV10 would make the whole slab a magnet. So that method ran without spin, and its energy includes rev-vdW-DF2's change with spin, of -0.05 eV.", "The top, with the layer, moves an atom of the slab by about 1.51 Å, so it doesn't simply lie on the face as that was cut.", "The top has a moment, but r²SCAN+rVV10 would make the whole slab a magnet. So that method ran without spin, and its energy includes rev-vdW-DF2's change with spin, of -0.01 eV.", "The layer itself may not last. In rev-vdW-DF2 a structure of it in which one of the slab's atoms left its site lay 0.17 eV lower, and was set aside."]}, "run_times": ["a search for a fragment's layers with the learned potential PET-MAD (108 atoms): 5,760 s on 16 vCPUs (AMD EPYC).", "anneals by molecular dynamics, and relaxations with a learned potential, and not DFT (96 atoms): 136 s on one shared H100.", "relaxations with a learned potential, and not DFT (96 atoms): 2 s on one shared H100.", "rev-vdW-DF2 relaxation of a slab in our DFT code, 5 runs (96 atoms): 104 to 381 s each on 16 vCPUs (AMD EPYC, Intel Xeon).", "rev-vdW-DF2 single point on a slab in our DFT code, with a search for lower electronic states, 3 runs (96 to 101 atoms): 35 to 356 s each on 16 vCPUs (AMD EPYC, Intel Xeon).", "a search for a fragment's poses with the learned potential PET-MAD (89 atoms): 2,151 s on 16 vCPUs (Intel Xeon).", "a search for a step's saddles with the learned potential PET-MAD, 2 runs (89 to 101 atoms): 1,074 to 2,558 s each on 16 vCPUs (Intel Xeon).", "a search for a fragment's poses among spectators with the learned potential PET-MAD (101 atoms): 1,402 s on 16 vCPUs (AMD EPYC).", "rev-vdW-DF2 search for a saddle and its ends in our DFT code, with the learned potential PET-MAD choosing the steps (101 atoms): 3,819 s on 16 vCPUs (AMD EPYC).", "r²SCAN+rVV10 single point on a slab in our DFT code, with a search for lower electronic states, 2 runs (96 to 101 atoms): 171 to 188 s each on 16 vCPUs (AMD EPYC).", "optB88-vdW single point on a slab in our DFT code, with a search for lower electronic states (96 atoms): 70 s on 16 vCPUs (AMD EPYC).", "RPBE single point on a slab in our DFT code, with a search for lower electronic states (96 atoms): 71 s on 16 vCPUs (AMD EPYC).", "rev-vdW-DF2 single point on a slab in our DFT code, with a search for lower electronic states (101 atoms): 219 s on 32 vCPUs (AMD EPYC).", "optB88-vdW single point on a slab in our DFT code, with a search for lower electronic states (101 atoms): 146 s on 32 vCPUs (AMD EPYC).", "RPBE single point on a slab in our DFT code, with a search for lower electronic states (101 atoms): 1,094 s on 32 vCPUs (Intel Xeon).", "rev-vdW-DF2 force constants of an adsorbate by finite differences in our DFT code (101 atoms): 665 s on 16 vCPUs (AMD EPYC)."]}